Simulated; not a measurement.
{"material": "Zn0.67Mg0.33O with Ge on 2.08% of the cation sites and compensating vacancies on 2.08% of the cation sites, stress-free", "wanted": "its permittivity, stiffness and piezoelectric constants", "series": ["Zn0.67Mg0.33O with 1 X on cation sites and 1 cation vacancy, in a cell of 48 formula units, stress-free: the element X changes", "Zn0.67Mg0.33O with n Ge on cation sites and n cation vacancies, in a cell of 48 formula units, stress-free: the number n changes"], "method": "Plane-wave PAW DFT in our DFT code, at 0 K, in a neutral periodic cell of 48 formula units, Zn30Mg16GeO48, with a smooth cutoff centred at 570 eV (510 in HSE06). Structures were searched with the learned potential PET-MAD, and relaxed on the forces of r²SCAN+rVV10. The cations are in one fixed quasi-random arrangement. Vacancies and guest anions are on the lowest sites that a search of the stress-free phase found. The cell's a and c are relaxed, and it keeps its hexagonal shape. Values in r²SCAN, PBEsol, LDA and HSE06 are each relaxed again in that functional, on its own lattice. Gaps are between the last filled and the first empty level on four k-points that include Γ, after a search for lower electronic states. Optical permittivities and Born charges are by perturbation theory, on k-points that our DFT code refines. The ions' harmonic response, the stiffness and the Berry phases are by finite differences on a shifted 2×2×2 k-mesh, and in HSE06 on those four points.", "definitions": "Permittivities are relative and at fixed strain, stiffnesses are at fixed field, and piezoelectric constants are the proper ones. All are those of one domain, with no part from moving walls, hopping defects or a change of phase. Axis 3 is c, from a cation to the anion that it bonds along c, and the tensors are averaged about it. d33f = e33/C33 and e31f = e31 − e33·C13/C33 are a clamped film's, kt² = e33²/(e33² + ε₀·ε33·C33), and the sound speed is the longitudinal one at open circuit. The effective polar frequency is that at which one vibration with all the Born charges' strength would give the ions' part of the permittivity. The shifts are means along axis 3, for a field or a strain along it, and linearity is tested only there. Coordinations are Hoppe's effective ones.", "known_errors": ["Mean errors of r²SCAN+rVV10 against measurements at room temperature, with marks that were set beforehand: undoped wurtzites' stiffness, 5% on 15 values (mark 10%); undoped wurtzites' piezoelectric constants, 17% on 6 values (mark 20%); undoped wurtzites' static permittivity, 8% on 5 values (mark 15%); d33 in wurtzite alloys other than AlScN, 57% on 4 values (mark 30%), which misses; their gain in d33, 37% on 6 changes with doping (mark 50%); wurtzites' optical permittivity, 12% on 11 values (mark 10%) and 37% on 5 changes with doping (mark 50%), which misses.", "For ZnO and its alloys alone, the sizes were off by these amounts: static permittivity +12 to +18% (2 values); constants e +9 to +43% (3 values); constants d +71 to +122% (2 values); stiffness −19 to +14% (5 values); optical permittivity +13 to +20% (7 values).", "Most alloys' measured values are films' or resonators', and laboratories differ by up to about half, so that error may not all be the method's. Strained films, GaN's piezoelectric constants and hosts other than AlN, GaN and ZnO weren't checked against measurements.", "Against denser k-meshes, in three alloys, the semilocal permittivities, stiffnesses and e33 moved by 0.2% at most, and the shears' e by under 2%.", "In 8 polar cells VASP, along our DFT code's patterns of shifts, differed on average by 12.6% in the ions' part of ε33, 1.2% in e33 and 0.3% in C33.", "In 12 nitride alloys, the standard deviation between two or three quasi-random arrangements was 0 to 8% in e33, 1 to 12% in d33f and 0 to 5% in ε33."], "phases": {"wurtzite": {"static_permittivity_33": {"r²SCAN+rVV10": 8.54, "r²SCAN": 8.61, "PBEsol": 9.31, "LDA": 8.79}, "static_permittivity_11": {"r²SCAN+rVV10": 7.42, "r²SCAN": 7.5, "PBEsol": 8.19, "LDA": 7.77}, "optical_permittivity_33": {"r²SCAN+rVV10": 3.69, "r²SCAN": 3.66, "PBEsol": 4.16, "LDA": 4.06}, "optical_permittivity_11": {"r²SCAN+rVV10": 3.63, "r²SCAN": 3.6, "PBEsol": 4.08, "LDA": 3.99}, "e33_C_per_m2": {"r²SCAN+rVV10": 1.41, "r²SCAN": 1.32, "PBEsol": 1.33, "LDA": 1.42}, "e31_C_per_m2": {"r²SCAN+rVV10": -0.6, "r²SCAN": -0.57, "PBEsol": -0.57, "LDA": -0.61}, "e15_C_per_m2": {"r²SCAN+rVV10": -0.45, "r²SCAN": -0.43, "PBEsol": -0.44, "LDA": -0.47}, "d33_pm_per_V": {"r²SCAN+rVV10": 16.7, "r²SCAN": 14.9, "PBEsol": 15.8, "LDA": 16.1}, "d31_pm_per_V": {"r²SCAN+rVV10": -7.2, "r²SCAN": -6.5, "PBEsol": -6.9, "LDA": -7.1}, "d15_pm_per_V": {"r²SCAN+rVV10": -11.0, "r²SCAN": -10.2, "PBEsol": -11.2, "LDA": -11.6}, "d33f_pm_per_V": {"r²SCAN+rVV10": 8.21, "r²SCAN": 7.68, "PBEsol": 8.0, "LDA": 7.87}, "e31f_C_per_m2": {"r²SCAN+rVV10": -1.42, "r²SCAN": -1.31, "PBEsol": -1.32, "LDA": -1.43}, "thickness_coupling_kt2_percent": {"r²SCAN+rVV10": 13.2, "r²SCAN": 11.7, "PBEsol": 11.4, "LDA": 12.5}, "C33_GPa": {"r²SCAN+rVV10": 171, "r²SCAN": 172, "PBEsol": 166, "LDA": 180}, "C11_GPa": {"r²SCAN+rVV10": 196, "r²SCAN": 195, "PBEsol": 186, "LDA": 201}, "C12_GPa": {"r²SCAN+rVV10": 117, "r²SCAN": 113, "PBEsol": 108, "LDA": 120}, "C13_GPa": {"r²SCAN+rVV10": 100, "r²SCAN": 96, "PBEsol": 93, "LDA": 104}, "C44_GPa": {"r²SCAN+rVV10": 41, "r²SCAN": 42, "PBEsol": 39, "LDA": 40}, "sound_speed_along_c_km_per_s": {"r²SCAN+rVV10": 6.48, "r²SCAN": 6.47, "PBEsol": 6.34, "LDA": 6.52}, "gap_eV": {"r²SCAN+rVV10": 1.66, "r²SCAN": 1.69, "PBEsol": 1.12, "LDA": 1.22}, "lattice_constants_A": {"r²SCAN+rVV10": [3.244, 5.149], "r²SCAN": [3.253, 5.169], "PBEsol": [3.251, 5.173], "LDA": [3.211, 5.11]}, "no_value": {"HSE06": "It had 1 of its 24 columns turn over. It ended with a mean buckling of 0.58 Å, 0 columns flat, and its atoms 0.06 Å rms sideways from their sites."}, "what_explains_them_in_r²SCAN+rVV10": {"c_over_a": 1.587, "mean_u": 0.3889, "least_and_most_buckling_of_a_column_A": [-0.09, 0.69], "volume_per_cation_site_A3": 23.47, "density_g_per_cm3": 4.704, "by_element": {"Zn": {"coordination": 4.0, "bond_A": 1.968, "bader_charge_e": 1.28, "born_charge_11_33_e": [2.01, 2.05], "shift_against_O_pm_per_MV_per_cm": 0.33, "shift_against_O_pm_per_percent_of_strain": 1.35}, "Mg": {"coordination": 4.0, "bond_A": 1.962, "bader_charge_e": 1.74, "born_charge_11_33_e": [1.89, 1.97], "shift_against_O_pm_per_MV_per_cm": 0.3, "shift_against_O_pm_per_percent_of_strain": 1.4}, "Ge": {"coordination": 4.0, "bond_A": 1.779, "bader_charge_e": 2.42, "born_charge_11_33_e": [3.21, 3.28], "shift_against_O_pm_per_MV_per_cm": 0.15, "shift_against_O_pm_per_percent_of_strain": 0.91}, "O": {"coordination": 3.9, "bond_A": 1.958, "bader_charge_e": -1.43, "born_charge_11_33_e": [-1.95, -2.01]}}, "vacancies'_and_guest_anions'_sites": [{"what": "cation vacancy", "bonded_sites": ["O", "O", "O", "O"], "nearest_dopant_A": 3.2}], "effective_polar_frequency_11_33_per_cm": [430, 390], "ions'_part_of_the_permittivity_33": {"linear": 4.85, "between fields of ±1 MV/cm": 4.85}, "with_the_ions_clamped": {"e33_C_per_m2": -0.46, "C33_GPa": 287}, "ions'_part_of_e33_C_per_m2": {"linear": 1.86, "between strains of ±0.5%": 1.86}}}}, "changes": {"from": "ZnO with Mg on 33.3% of the cation sites, stress-free", "the wurtzite phase's static permittivity along c": {"r²SCAN+rVV10": 0.32, "r²SCAN": 0.29, "PBEsol": 0.29, "LDA": 0.3, "methods_agree_on_the_sign": "yes"}, "the wurtzite phase's e33, in C/m²": {"r²SCAN+rVV10": -0.04, "r²SCAN": -0.07, "PBEsol": -0.05, "LDA": -0.03, "methods_agree_on_the_sign": "yes"}, "the wurtzite phase's d33 with its plane clamped, in pm/V": {"r²SCAN+rVV10": 0.86, "r²SCAN": 0.64, "PBEsol": 0.74, "LDA": 0.85, "methods_agree_on_the_sign": "yes"}, "the wurtzite phase's thickness coupling kt², in %": {"r²SCAN+rVV10": 0.4, "r²SCAN": 0.0, "PBEsol": 0.2, "LDA": 0.6, "methods_agree_on_the_sign": "too close to tell"}, "the wurtzite phase's C33, in GPa": {"r²SCAN+rVV10": -26, "r²SCAN": -25, "PBEsol": -24, "LDA": -26, "methods_agree_on_the_sign": "yes"}}, "r²SCAN+rVV10_structure_of_the_wurtzite_phase": {"cell_A": [[9.733, 0.0, 0.0], [0.0, 11.239, 0.0], [0.0, 0.0, 10.297]], "fractional_positions": {"Zn": "0.0002 0.0015 0.9978; 0.1698 0.2479 0.0008; 0.9994 0.1647 0.2521; 0.9967 0.9993 0.5005; 0.1669 0.2523 0.5019; 0.0002 0.1689 0.7496; 0.1706 0.4168 0.7530; 0.1650 0.9241 0.2556; 0.9977 0.4958 0.5018; 0.0020 0.6654 0.7505; 0.1653 0.9162 0.7518; 0.3336 0.1670 0.2537; 0.5022 0.4164 0.2552; 0.5008 0.2484 0.5026; 0.3375 0.5018 0.0027; 0.4983 0.7527 0.9993; 0.5016 0.9175 0.2541; 0.5051 0.7488 0.4996; 0.4998 0.9159 0.7503; 0.8319 0.2473 0.9993; 0.6670 0.1638 0.2524; 0.6703 0.9939 0.5001; 0.8320 0.2478 0.5008; 0.6658 0.1677 0.7508; 0.8319 0.4172 0.7514; 0.6627 0.4981 0.0001; 0.8338 0.9178 0.2549; 0.6686 0.5045 0.4997; 0.6633 0.6660 0.7471; 0.8337 0.9202 0.7473", "Mg": "0.1704 0.4157 0.2516; 0.0005 0.4980 0.9948; 0.1659 0.7506 0.9978; 0.1611 0.7512 0.5010; 0.3326 0.0006 0.0003; 0.4990 0.2514 0.0014; 0.3326 0.9992 0.5027; 0.3327 0.1656 0.7512; 0.4999 0.4168 0.7484; 0.3378 0.6677 0.2560; 0.3338 0.5020 0.5012; 0.3324 0.6668 0.7509; 0.6669 0.0012 0.9988; 0.8280 0.4143 0.2508; 0.8346 0.7499 0.9601; 0.6662 0.6678 0.2471", "Ge": "0.9985 0.6657 0.2492", "O": "0.0008 0.9989 0.1902; 0.1656 0.2512 0.1935; 0.0019 0.1687 0.4432; 0.1677 0.4180 0.4407; 0.0017 0.0022 0.6932; 0.1682 0.2512 0.6941; 0.0015 0.1688 0.9420; 0.1685 0.4165 0.9473; 0.9993 0.5125 0.1937; 0.1523 0.7404 0.1951; 0.0146 0.6563 0.4172; 0.1670 0.9160 0.4433; 0.0016 0.4991 0.6925; 0.1657 0.7492 0.6913; 0.0071 0.6620 0.9483; 0.1678 0.9157 0.9449; 0.3320 0.9988 0.1921; 0.5000 0.2495 0.1925; 0.3322 0.1652 0.4450; 0.4980 0.4144 0.4463; 0.3316 0.9999 0.6935; 0.4978 0.2500 0.6954; 0.3352 0.1657 0.9422; 0.4978 0.4152 0.9396; 0.3333 0.5024 0.1962; 0.4978 0.7524 0.1915; 0.3273 0.6687 0.4447; 0.4976 0.9178 0.4444; 0.3342 0.5014 0.6923; 0.4973 0.7498 0.6934; 0.3307 0.6681 0.9432; 0.4992 0.9194 0.9428; 0.6672 0.9977 0.1895; 0.8344 0.2500 0.1923; 0.6655 0.1655 0.4430; 0.8338 0.4149 0.4399; 0.6654 0.0014 0.6935; 0.8329 0.2510 0.6929; 0.6640 0.1677 0.9436; 0.8339 0.4160 0.9451; 0.6673 0.4993 0.1917; 0.8511 0.7391 0.1881; 0.6513 0.6587 0.4308; 0.8355 0.9247 0.4382; 0.6666 0.4990 0.6930; 0.8333 0.7500 0.7506; 0.6605 0.6641 0.9495; 0.8333 0.9228 0.9467"}}, "run_times": ["one phase's search with PET-MAD, and its r²SCAN+rVV10 relaxations in our DFT code, 2 runs (95 atoms): 863 to 1,034 s each on 8 vCPUs (Intel Xeon).", "r²SCAN+rVV10 relaxations and responses to fields and strains, for 1 phase, in our DFT code (95 atoms): 12,562 s on 16 vCPUs (Intel Xeon).", "the phases relaxed again in r²SCAN, in our DFT code, with steps from PET-MAD (95 atoms): 87 s on 8 vCPUs (Intel Xeon).", "r²SCAN relaxations and responses to fields and strains, for 1 phase, in our DFT code (95 atoms): 8,153 s on 16 vCPUs (Intel Xeon).", "the phases relaxed again in PBEsol, in our DFT code, with steps from PET-MAD (95 atoms): 95 s on 8 vCPUs (Intel Xeon).", "PBEsol relaxations and responses to fields and strains, for 1 phase, in our DFT code (95 atoms): 3,315 s on 16 vCPUs (AMD EPYC).", "the phases relaxed again in LDA, in our DFT code, with steps from PET-MAD (95 atoms): 33 s on 8 vCPUs (AMD EPYC).", "LDA relaxations and responses to fields and strains, for 1 phase, in our DFT code (95 atoms): 3,954 s on 16 vCPUs (Intel Xeon).", "HSE06 relaxations and responses to fields and strains, for 1 phase, in our DFT code (95 atoms): 14,806 s on 16 vCPUs (Intel Xeon)."]}